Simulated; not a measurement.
{"title": "Bi (adatom) + As (top layer) → Bi (top layer) + As (adatom), on AlAs(110)", "sort": "incorporation of an adatom", "process": "epitaxy on AlAs from the vapour, or its doping, pretreatment or contamination", "equation": "Bi (adatom) + As (top layer) → Bi (top layer) + As (adatom)", "surface": "AlAs(110): unreconstructed, and the face of cleavage rather than the usual one of growth. It is clean.", "series": [{"series": "incorporation of an adatom, as the dopant changes (its sublattice: anion sites; crystal: AlAs; face: (110); cover: none)", "what_changes": "the dopant", "here": "Bi"}, {"series": "incorporation of an adatom, as the crystal changes (dopant: Bi; its sublattice: anion sites; face: (110); cover: none)", "what_changes": "the crystal", "here": "AlAs"}], "method": {"slab": "The slab has 5 atomic layers, and was built at the bulk's r²SCAN+rVV10 lattice constants. Its lowest layer is held, as is the underside's ending of H. The top's reconstruction and cover were chosen, and weren't tested against others. For this record DFT relaxed all but the 24 held atoms of the slab's 73 (Al₃₀BiAs₃₀H₁₂), in a periodic cell of 12.02 by 11.33 Å at 90° (1.36 nm²) that is 25 Å high.", "dft": "Plane-wave PAW DFT in our DFT code, with a cutoff of 510 eV (around which the plane waves fade out), a 2×2 mesh of k-points shifted from Γ by 0.5 and 0.5 of a step, Gaussian smearing of 0.02 eV and a dipole correction. Structures were converged on r²SCAN+rVV10's own forces, to 0.03 eV/Å unless a doubt says otherwise, by our optimiser, in which a learned potential only chooses the next point. Each energy is then a single point with a search for lower electronic states, magnetic ones included. The values in HSE06-D3(BJ), rev-vdW-DF2 and RPBE are such single points on r²SCAN+rVV10's structures, and not those methods' own minima or saddles. RPBE has no dispersion term, so can put a state that dispersion binds, as it does a large adsorbed molecule, far too high.", "search": "Where a state's sites or forms were searched, that was done with the potential PET-MAD (PET-MAD-S 1.6, learned from r²SCAN without spin), with D3(BJ) added. DFT relaxed the lowest few, and its lowest is given, passing over any that were seen to have split or swapped atoms. A lower form may exist.", "warnings": "The optimiser's points go through the program's interface for dynamics, which can warn of a trajectory's energy whenever the search jumps to an unrelated structure. A real change of electronic state at a given structure shows against its single point, and is then listed as a doubt."}, "known_errors": ["This sort of energy hasn't been checked against measurements.", "On our structures, mostly of non-metals, VASP's single points repeated 133 of r²SCAN+rVV10's barriers to 0.008 eV on average (1% of their mean size), and 159 reaction energies to 0.012 eV (1%). A finer k-mesh moved such values by under 0.01 eV on average (under 1%), and by 0.17 eV at most.", "Energies are electronic ones, extrapolated to no smearing, with no zero-point, thermal or entropy terms and no spin–orbit coupling. They hold for this slab and coverage, and the slab's size wasn't varied for this case."], "values": [{"quantity": "incorporation energy", "definition": "The change in energy as an adatom of Bi and one As atom of the top layer swap roles, which is negative where that is favoured. Each adatom is in the lowest place that was found near the site, other than those in which it enters the lattice, which can be lower. The displaced atom is kept out of the dopant's own bonds, where it can lie lower. No path between the two was calculated.", "eV": {"r²SCAN+rVV10": 0.9, "HSE06-D3(BJ)": 0.86, "rev-vdW-DF2": 0.83, "RPBE": 0.82}, "agreement": "The slab's 3 methods with dispersion agree on the sign, and span 0.07 eV, or 8% of r²SCAN+rVV10's value. RPBE, without dispersion, has the same sign as r²SCAN+rVV10."}], "states": {"about": "All of these are r²SCAN+rVV10's, unless a key names another method. An atom's number is its place in the cell, and a bonded neighbour is any atom within about 1.3 times the sum of the covalent radii, which at a saddle can be a mere contact. Atoms' moments are Hirshfeld's. A slab's gap and edges are those of the whole thin slab at its k-points, surface states and underside included, so they aren't the material's own. Those points omit Γ, so they can overstate even the slab's gap, and serve only to compare states. The dipole is the whole cell's, and is positive where its positive end is on top.", "each": [{"state": "Bi as an adatom", "formula": "Al₃₀BiAs₃₀H₁₂", "forms_relaxed_by_dft": 3, "bonded_neighbours_Å": {"Bi73": "As10 2.89, As4 3.27, Al8 2.94, Al7 2.95", "As4": "Al16 2.43, Al7 2.46, Al8 2.46, Bi73 3.27"}, "bader_charges_e": {"Bi73": -0.16, "As4": -1.81}, "moments_muB": {"cell": 1.0, "Bi73": 0.59, "As4": 0.13}, "gap_eV": {"r²SCAN+rVV10": 0.9, "HSE06-D3(BJ)": 1.18}, "band_edges_from_the_vacuum_eV": {"r²SCAN+rVV10": {"highest_filled": -5.11, "lowest_empty": -4.2}, "HSE06-D3(BJ)": {"highest_filled": -5.24, "lowest_empty": -4.06}}, "dipole_e_Å": 0.16, "positions_Å": "As4 2.00 3.95 15.52; Al7 0.07 5.41 15.10; Al8 3.94 5.42 15.10; As10 2.00 9.65 15.37; Al16 2.00 2.81 13.37; Bi73 2.00 7.04 16.61"}, {"state": "Bi in the top layer, and the As atom that it displaced as an adatom nearby", "formula": "Al₃₀BiAs₃₀H₁₂", "forms_relaxed_by_dft": 8, "bonded_neighbours_Å": {"As73": "Al7 2.49, Al9 2.51, As6 2.51", "Bi4": "Al8 2.68, Al7 2.69, Al16 2.79"}, "bader_charges_e": {"As73": -0.73, "Bi4": -1.34}, "moments_muB": {"cell": 1.0, "As73": 0.57, "As6": 0.15}, "gap_eV": {"r²SCAN+rVV10": 0.93, "HSE06-D3(BJ)": 1.35}, "band_edges_from_the_vacuum_eV": {"r²SCAN+rVV10": {"highest_filled": -5.53, "lowest_empty": -4.6}, "HSE06-D3(BJ)": {"highest_filled": -5.73, "lowest_empty": -4.38}}, "dipole_e_Å": 0.11, "positions_Å": "Bi4 1.98 3.94 15.97; As6 -2.06 3.81 15.49; Al7 -0.12 5.41 15.14; Al8 4.09 5.27 14.98; Al9 -4.02 5.31 15.02; Al16 2.01 2.79 13.43; As73 -2.12 6.12 16.45"}]}, "run_times": ["relaxations with the learned potential PET-MAD and D3(BJ), 2 runs (73 atoms): 75 to 155 s each on 8 vCPUs (AMD EPYC).", "r²SCAN+rVV10 relaxation in our DFT code, with the learned potential PET-MAD choosing the steps, 11 runs (73 atoms): 240 to 941 s each on 16 vCPUs (AMD EPYC, Intel Xeon).", "r²SCAN+rVV10 single point in our DFT code, with a search for lower electronic states, 11 runs (73 atoms): 118 to 289 s each on 16 vCPUs (AMD EPYC, Intel Xeon).", "rev-vdW-DF2 single point in our DFT code, with a search for lower electronic states, 2 runs (73 atoms): 104 to 139 s each on 16 vCPUs (Intel Xeon).", "RPBE single point in our DFT code, with a search for lower electronic states, 2 runs (73 atoms): 65 to 342 s each on 16 vCPUs (AMD EPYC, Intel Xeon).", "HSE06-D3(BJ) single point in our DFT code, with a search for lower electronic states (73 atoms): 535 s on 16 vCPUs (AMD EPYC).", "HSE06-D3(BJ) single point in our DFT code, with a search for lower electronic states (73 atoms): 18 s on one H100."]}